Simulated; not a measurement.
{"material": "amorphous SiO₂/largely crystalline HfO₂ with an oxide layer of 50% C and 50% Sr", "family": "dipole layers between amorphous silica and largely crystalline hafnia", "design": {"dopant": "C", "codopant": "Sr", "share": 50}, "added_cations_1e14_per_cm2": {"C": 3.63, "Sr": 3.63}, "method": "Learned potentials made this structure. NEP89 quenched the two films, and PET-MAD relaxed them, and then, with every mass set to 25 u, melted the middle of the stack at 5000 K, held it at 3200 K for 4.5 ps, cooled it to 1400 K in 9 ps and then to 100 K, and relaxed it. r²SCAN at 500 eV (PAW, Γ point, dipole correction) then relaxed it for up to 12 steps, towards 0.12 eV/Å. Atoms tagged 0 stayed where the potentials put them, and those tagged 2 moved as one body. The undoped stacks' and crystalline oxides' values were calculated beforehand in the DFT code, with the same PAW files. A threshold shift is the vacuum step of a blank, which is the same stack with a layer of HfO₂, less this stack's. In trials with C alone, no chain of bonds joined the silica to the hafnia in 12 of 16 cells. The shift of such a cell is that of two separate faces with the oxide between them, and not of a bonded gate stack. About half of the carbon was free CO₂.", "check_against_measurements": "This method missed its check: for six elements, differences between mean shifts were 0.32 V off, where 0.25 was allowed and predicting no change gives 0.44. That supports a large change's direction, and not its size. The other quantities are unchecked. No measured shift was compared for C. Measured with Sr alone, in other stacks: the most negative of five caps of unknown dose (Kirsch et al., Applied Physics Letters, 2008), whose shifts were 0.25 to 0.6 V in size (Sivasubramani et al., VLSI Symposium 2007).", "limits": "There is no silicon channel, gate metal or fixed charge, and the layer was put at the interface by hand. The potentials have no explicit long-range electrostatics. PET-MAD's energies favour large dipoles more than r²SCAN's do, so it probably exaggerates differences between layers. The slab's free faces can set its gap. The melt's height is fixed by an assumed volume for each oxide, which the added thickness mostly repeats.", "note": "This is one small glass. Its step scatters from glass to glass by 0.6 to 1.2 V, depending on the layer, so only the mean of many is a prediction. A state's shares are as the DFT code divides it among the atoms, and another division would give other shares.", "zero_of_the_shifts": "The blank only adds HfO₂ to HfO₂, which should shift nothing, yet its vacuum step lies 0.26 ± 0.05 V from that of the stack with no layer, for an unknown cause. So the zero of these shifts is unsure by about that much, and those from the blank were mostly more negative than the measured ones.", "threshold_shift_of_all_cells_V": {"mean": -0.908, "standard_error": 0.102, "cells": 125, "mean_from_the_stack_with_no_layer": -0.639}, "r2SCAN": {"vacuum_step_hafnia_less_silica_eV": -1.052, "slab_gap_eV": 3.629, "highest_filled_state_shares": {"Si": 0.02, "O": 0.95, "Hf": 0.01, "Sr": 0.02, "C": 0.0}, "lowest_empty_state_shares": {"Si": 0.0, "O": 0.41, "Hf": 0.59, "Sr": 0.0, "C": 0.0}, "threshold_shift_V": -0.97, "largest_force_left_eV_per_angstrom": 0.086, "dopants": {"C": {"effective_coordination_number": 2.63, "oxygen_bond_angstrom": 1.25, "share_of_its_oxygens_on_Si": 0.27, "share_of_its_oxygens_on_Hf": 0.36}, "Sr": {"effective_coordination_number": 5.3, "oxygen_bond_angstrom": 2.519, "share_of_its_oxygens_on_Si": 0.47, "share_of_its_oxygens_on_Hf": 0.47}}, "Si_O_Si_bridges": 43, "oxygens_on_one_Si": 10, "O_O_bonds": 0}, "structure_from_the_learned_potentials": {"cell_angstrom": [10.5, 10.5, 30.0], "elements": "Si O Si O Si O Si Si O O O Si O Si O O O Si O O O O Si O Si O O O O Si O O O O O O Si Si Si Si Si O O O O O Si O O O O O O O O O Si O O O Si Si O O O Si O Si O O Si Si O O Hf Hf O O Hf O Hf O O O O Hf Hf O Hf O Hf O O Hf O O O O O Hf O Hf O O O O Hf O O O O Hf O O Hf O O Hf Hf O O Hf O Hf Hf O Hf O O O Hf O O O Hf O O O O O O Hf Hf O O Sr Sr O O Sr O C C Sr O O O O C O O O O C", "tags": "01010000111111011111110110011001001011101000011110000010000101001101001012122112212112211222111221112121111122121111221112221212122122122212122211111111111111111111", "positions_angstrom": [[3.743, 9.258, 7.382], [3.821, 2.434, 13.551], [0.996, 9.025, 6.541], [3.867, 1.843, 11.03], [5.669, 6.847, 7.548], [3.729, 0.395, 7.596], [1.188, 6.043, 6.221], [9.689, 3.949, 5.99], [7.626, 9.729, 12.91], [1.576, 8.315, 12.565], [1.267, 3.204, 15.335], [8.597, 0.273, 9.019], [1.245, 7.385, 10.155], [1.732, 4.304, 10.926], [6.398, 7.084, 8.973], [7.963, 7.077, 13.365], [8.283, 1.681, 12.783], [8.541, 6.628, 11.878], [0.392, 4.557, 10.006], [8.776, 0.216, 10.597], [7.834, 5.239, 11.478], [1.692, 3.004, 11.908], [3.985, 4.706, 6.343], [9.069, 2.921, 15.652], [2.892, 1.939, 12.365], [5.349, 4.508, 5.417], [6.988, 3.467, 7.25], [5.61, 3.863, 10.845], [2.254, 0.476, 12.711], [10.188, 5.199, 8.656], [9.614, 4.097, 7.617], [10.232, 10.176, 12.604], [8.946, 6.193, 8.94], [3.477, 3.138, 6.581], [1.963, 5.615, 11.921], [4.702, 2.614, 8.663], [6.34, 4.764, 11.971], [7.096, 8.426, 13.635], [4.339, 3.118, 10.138], [4.295, 1.884, 7.278], [0.055, 3.042, 16.334], [2.595, 9.152, 6.233], [4.532, 5.652, 7.593], [8.241, 4.316, 5.284], [0.747, 9.041, 8.151], [3.075, 4.152, 10.023], [1.128, 6.992, 11.724], [8.337, 9.104, 8.614], [10.118, 6.552, 12.12], [8.18, 1.117, 6.246], [0.695, 7.567, 5.874], [9.844, 1.242, 8.256], [0.072, 10.287, 6.052], [0.232, 5.026, 5.404], [1.484, 9.92, 10.494], [2.716, 5.594, 5.818], [6.854, 4.629, 6.099], [5.634, 1.477, 6.466], [7.288, 1.22, 8.657], [6.446, 4.223, 13.442], [9.772, 1.103, 6.604], [8.762, 0.313, 12.226], [5.046, 8.304, 7.046], [3.22, 8.6, 8.775], [8.148, 7.78, 10.828], [7.987, 7.57, 9.218], [6.85, 6.189, 6.609], [1.713, 8.746, 9.401], [0.929, 5.877, 7.832], [10.278, 2.436, 5.806], [1.242, 9.882, 12.11], [7.044, 1.832, 7.161], [9.233, 2.96, 19.105], [3.039, 3.067, 22.703], [5.357, 1.316, 19.586], [1.79, 6.559, 24.289], [5.894, 4.814, 24.713], [10.452, 4.492, 17.207], [2.708, 10.064, 20.6], [0.644, 4.81, 24.716], [1.791, 3.061, 24.289], [4.128, 1.256, 21.14], [8.289, 3.061, 22.703], [6.606, 10.283, 18.997], [9.4, 4.796, 21.007], [9.702, 8.309, 23.185], [7.041, 3.062, 24.29], [4.444, 6.613, 19.047], [2.65, 3.104, 20.63], [0.646, 8.31, 24.709], [4.453, 8.313, 23.185], [5.568, 10.063, 22.9], [4.195, 4.825, 20.973], [5.238, 4.646, 19.169], [1.416, 6.644, 18.96], [0.646, 1.312, 24.712], [8.288, 6.564, 22.703], [9.402, 1.259, 21.017], [1.663, 4.919, 20.77], [5.307, 8.534, 19.17], [3.087, 4.815, 24.661], [8.171, 6.541, 20.616], [0.316, 6.558, 22.9], [4.052, 2.953, 19.199], [4.199, 8.377, 20.965], [1.641, 8.275, 20.877], [8.042, 10.108, 20.539], [9.415, 8.356, 21.046], [0.319, 3.062, 22.899], [3.037, 10.061, 22.701], [9.362, 6.63, 19.05], [9.703, 4.81, 23.186], [1.284, 3.101, 19.141], [6.897, 4.991, 20.326], [0.211, 1.318, 19.276], [6.326, 10.438, 15.95], [8.338, 1.315, 24.661], [1.79, 10.06, 24.286], [0.208, 8.32, 19.41], [1.64, 1.3, 20.828], [4.079, 10.163, 19.063], [9.704, 1.312, 23.185], [5.895, 1.312, 24.715], [7.039, 6.562, 24.288], [7.972, 3.083, 20.563], [3.088, 8.312, 24.66], [2.834, 6.577, 20.516], [3.087, 1.313, 24.654], [6.927, 8.138, 20.3], [8.335, 4.813, 24.658], [4.453, 4.813, 23.186], [9.316, 10.08, 19.006], [8.338, 8.312, 24.661], [8.287, 10.063, 22.704], [0.174, 4.84, 19.169], [5.567, 3.062, 22.901], [3.038, 6.562, 22.703], [5.896, 8.314, 24.712], [6.867, 1.33, 20.965], [0.314, 10.061, 22.899], [5.775, 8.544, 17.052], [4.455, 1.312, 23.184], [7.041, 10.062, 24.29], [5.567, 6.564, 22.898], [6.536, 2.87, 18.966], [6.21, 1.845, 13.862], [8.148, 4.94, 15.235], [0.067, 1.652, 17.265], [6.199, 3.283, 15.939], [3.181, 4.266, 14.907], [4.284, 6.399, 13.905], [6.34, 9.202, 16.14], [5.047, 6.858, 13.085], [8.04, 1.497, 17.233], [4.561, 4.33, 17.057], [1.33, 10.004, 19.054], [7.085, 8.438, 15.286], [5.485, 6.249, 12.01], [5.802, 4.199, 16.718], [6.624, 5.03, 17.285], [2.173, 7.802, 15.847], [0.21, 8.346, 16.95], [5.524, 8.123, 13.207], [1.204, 8.076, 16.399]]}, "structure_after_r2SCAN": {"cell_angstrom": [10.5, 10.5, 30.0], "elements": "Si O Si O Si O Si Si O O O Si O Si O O O Si O O O O Si O Si O O O O Si O O O O O O Si Si Si Si Si O O O O O Si O O O O O O O O O Si O O O Si Si O O O Si O Si O O Si Si O O Hf Hf O O Hf O Hf O O O O Hf Hf O Hf O Hf O O Hf O O O O O Hf O Hf O O O O Hf O O O O Hf O O Hf O O Hf Hf O O Hf O Hf Hf O Hf O O O Hf O O O Hf O O O O O O Hf Hf O O Sr Sr O O Sr O C C Sr O O O O C O O O O C", "tags": "01010000111111011111110110011001001011101000011110000010000101001101001012122112212112211222111221112121111122121111221112221212122122122212122211111111111111111111", "positions_angstrom": [[3.743, 9.258, 7.382], [3.738, 2.525, 13.566], [0.996, 9.025, 6.541], [3.854, 1.868, 11.029], [5.669, 6.847, 7.548], [3.729, 0.395, 7.596], [1.188, 6.043, 6.221], [9.689, 3.949, 5.99], [7.623, 9.858, 12.907], [1.497, 8.324, 12.564], [0.687, 3.664, 15.237], [8.596, 0.263, 9.002], [1.241, 7.374, 10.155], [1.671, 4.287, 10.93], [6.398, 7.084, 8.973], [7.846, 7.227, 13.335], [8.297, 1.811, 12.627], [8.458, 6.717, 11.88], [0.345, 4.543, 10.009], [8.787, 0.186, 10.567], [7.689, 5.379, 11.432], [1.654, 2.989, 11.908], [3.985, 4.706, 6.343], [8.434, 3.262, 15.396], [2.886, 1.944, 12.365], [5.349, 4.508, 5.417], [6.988, 3.467, 7.25], [5.523, 3.953, 10.816], [2.269, 0.469, 12.697], [10.188, 5.199, 8.656], [9.614, 4.097, 7.617], [10.224, 10.268, 12.59], [8.946, 6.193, 8.94], [3.477, 3.138, 6.581], [1.863, 5.598, 11.945], [4.702, 2.614, 8.663], [6.165, 4.982, 11.889], [6.955, 8.583, 13.548], [4.29, 3.144, 10.123], [4.295, 1.884, 7.278], [-0.596, 3.432, 16.133], [2.595, 9.152, 6.233], [4.532, 5.652, 7.593], [8.241, 4.316, 5.284], [0.747, 9.041, 8.151], [2.998, 4.145, 10.003], [1.053, 7.0, 11.725], [8.334, 9.106, 8.557], [10.035, 6.587, 12.11], [8.18, 1.117, 6.246], [0.695, 7.567, 5.874], [9.844, 1.242, 8.256], [0.072, 10.287, 6.052], [0.232, 5.026, 5.404], [1.476, 9.912, 10.491], [2.716, 5.594, 5.818], [6.854, 4.629, 6.099], [5.634, 1.477, 6.466], [7.288, 1.22, 8.657], [6.199, 4.574, 13.403], [9.772, 1.103, 6.604], [8.754, 0.399, 12.183], [5.046, 8.304, 7.046], [3.22, 8.6, 8.775], [8.146, 7.86, 10.793], [7.99, 7.583, 9.199], [6.85, 6.189, 6.609], [1.711, 8.738, 9.406], [0.929, 5.877, 7.832], [10.278, 2.436, 5.806], [1.218, 9.902, 12.108], [7.044, 1.832, 7.161], [8.501, 3.368, 18.925], [2.297, 3.511, 22.519], [4.637, 1.754, 19.407], [1.049, 7.003, 24.106], [5.152, 5.257, 24.53], [9.66, 4.891, 17.008], [2.004, 10.494, 20.407], [-0.098, 5.254, 24.532], [1.049, 3.505, 24.106], [3.403, 1.687, 20.949], [7.547, 3.504, 22.52], [5.895, 10.723, 18.826], [8.68, 5.24, 20.805], [8.96, 8.753, 23.002], [6.299, 3.505, 24.106], [3.728, 7.051, 18.849], [1.931, 3.556, 20.451], [-0.096, 8.754, 24.526], [3.711, 8.757, 23.001], [4.826, 10.507, 22.716], [3.462, 5.275, 20.792], [4.52, 5.091, 18.983], [0.705, 7.076, 18.758], [-0.096, 1.755, 24.529], [7.546, 7.008, 22.519], [8.679, 1.697, 20.837], [0.933, 5.373, 20.583], [4.623, 8.964, 18.972], [2.345, 5.258, 24.478], [7.447, 6.982, 20.432], [-0.425, 7.002, 22.716], [3.329, 3.403, 19.022], [3.48, 8.816, 20.772], [0.915, 8.708, 20.685], [7.325, 10.546, 20.361], [8.694, 8.792, 20.853], [-0.423, 3.505, 22.716], [2.295, 10.504, 22.518], [8.633, 7.072, 18.85], [8.962, 5.253, 23.003], [0.558, 3.555, 18.968], [6.168, 5.44, 20.153], [-0.486, 1.752, 19.111], [6.103, 10.607, 15.752], [7.596, 1.759, 24.477], [1.048, 10.504, 24.103], [-0.507, 8.76, 19.224], [0.93, 1.738, 20.634], [3.379, 10.578, 18.864], [8.962, 1.756, 23.002], [5.153, 1.755, 24.531], [6.297, 7.006, 24.105], [7.245, 3.528, 20.384], [2.346, 8.755, 24.476], [2.125, 7.021, 20.328], [2.345, 1.757, 24.471], [6.207, 8.577, 20.132], [7.593, 5.256, 24.474], [3.711, 5.256, 23.002], [8.602, 10.521, 18.82], [7.596, 8.756, 24.478], [7.545, 10.507, 22.52], [-0.542, 5.287, 18.987], [4.825, 3.506, 22.717], [2.296, 7.006, 22.519], [5.154, 8.758, 24.529], [6.14, 1.769, 20.787], [-0.427, 10.504, 22.716], [5.385, 8.808, 16.918], [3.713, 1.755, 23.0], [6.299, 10.506, 24.107], [4.825, 7.007, 22.715], [5.815, 3.312, 18.809], [6.332, 2.252, 13.833], [7.663, 5.458, 15.403], [-0.6, 2.078, 17.099], [5.705, 3.693, 15.891], [2.706, 4.448, 14.591], [4.076, 6.713, 13.687], [6.027, 9.386, 16.002], [4.876, 7.088, 12.862], [7.382, 1.908, 17.136], [3.928, 4.691, 16.829], [0.621, 10.435, 18.868], [6.748, 8.531, 15.196], [5.266, 6.418, 11.795], [5.194, 4.604, 16.595], [5.929, 5.487, 17.219], [1.574, 7.814, 15.792], [-0.386, 8.652, 16.715], [5.451, 8.318, 12.926], [0.608, 8.218, 16.27]]}, "run_times": ["melt and quench of 2 cells with the learned potential PET-MAD, 64 runs (164 atoms): 3,120 to 6,365 s each on 4 vCPUs (AMD EPYC, Intel Xeon).", "r²SCAN relaxation, 126 runs (164 atoms): 110 to 1,113 s each on 16 vCPUs (AMD EPYC, Intel Xeon).", "HSE06 single point, 4 runs (164 atoms): 417 to 576 s each on 16 vCPUs (AMD EPYC)."]}